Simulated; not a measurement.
{"formula": "La4CoBi", "space_group": "C2/m", "property": "orbital make-up of the electronic states", "method": {"name": "r²SCAN, with Löwdin's projections of the states", "program": "our DFT code", "known_error": "In our tests on 61 crystals, our DFT code and VASP agreed within 0.05 eV on a centre and 1 point on a share nine times in ten, but another choice of orbitals often changes a share by 10 to 60% of itself, and typically moves a centre by 0.1 eV, or by 0.3 for an early metal's d and 0.7 for a metal's p."}, "notes": ["Our DFT code projects the states on free atoms' orbitals, made orthogonal by Löwdin's method, and our own script averages over energy, so counts and shares are approximate.", "A shell's centre is the mean energy of the middle 80% of its filled states, over all its element's atoms, and its marks are the means around their 10% and 90% points. Its count includes its share of the bonds, so a formally empty shell has one too.", "Energies are from the Fermi level, and states are counted down to −12 eV, or −17 for La 5d, Bi 6s and Bi 6p. A shell may have gaps between its marks, so its centre is a mean and needn't be a level. Weight in a distant band can pull a mark far out, and the centre too.", "Densities of states are of both spins, and are converged to about 5%, except beside narrow peaks and in dips. Those at the Fermi level are averaged over about 0.1 eV, so beside a steep edge they take in its tail.", "The rest of the states lies in shells that aren't named, such as most elements' outer s, or in no orbital, as between the atoms. Most metals' empty p shells aren't projected on, so their neighbours' counts and shares take in part of that weight.", "The d shell of La is wide enough to take in part of the neighbours' states, so its weight in the filled states and at the Fermi level can be too high.", "The f shell of La is empty in the free atom, so its count is mixed in from other states, and its weight in the filled states and at the Fermi level depends much on the projection.", "These states are calculated without spin–orbit coupling, which would split Bi 6p.", "The remaining notes are on the crystal's structure and ground state.", "r²SCAN puts the magnetic metals Cr, Fe and Co too low in energy beside many of their compounds, so one that has been made can seem unstable, most of all where that element is among its competing phases."], "structure": {"cell": {"a": 17.087, "b": 7.124, "c": 6.379, "beta": 107.26}, "sites": [["La", "4g", 0, 0.2478, 0], ["La", "4i", 0.2992, 0, 0.8154], ["La", "8j", 0.1143, 0.2491, 0.5931], ["Co", "4i", 0.4655, 0, 0.656], ["Bi", "4i", 0.1941, 0, 0.2099]], "relaxed_in": "r²SCAN", "starting_structure": "a calculated one from the Alexandria database"}, "values": {"filled_shells": {"La 5d": {"electrons_per_atom": 2.3, "centre_eV": -1.63, "lower_mark_eV": -3.3, "upper_mark_eV": -0.3}, "La 4f": {"electrons_per_atom": 0.2, "centre_eV": -1.43, "lower_mark_eV": -2.8, "upper_mark_eV": -0.2}, "Co 3d": {"electrons_per_atom": 7.8, "centre_eV": -2.03, "lower_mark_eV": -2.7, "upper_mark_eV": -1.2}, "Bi 6s": {"electrons_per_atom": 1.6, "centre_eV": -11.03, "lower_mark_eV": -11.1, "upper_mark_eV": -10.7}, "Bi 6p": {"electrons_per_atom": 3.6, "centre_eV": -2.7, "lower_mark_eV": -3.4, "upper_mark_eV": -1.6}}, "states_at_the_fermi_level_per_eV_per_atom": 0.94, "mean_states_per_eV_per_atom_in_ranges_from_the_fermi_level": {"−1.5 to 0 eV": 0.76, "−0.3 to 0 eV": 0.82, "0 to 0.3 eV": 1.11, "0 to 1.5 eV": 1.47}, "shares_at_the_fermi_level_percent": {"La 5d": 70, "Co 3d": 8, "La 4f": 8, "Bi 6p": 3, "the rest": 11}, "states_at_the_fermi_level_per_eV_per_atom_of_its_element": {"La 5d": 0.98, "La 4f": 0.11, "Co 3d": 0.46, "Bi 6s": 0.023, "Bi 6p": 0.16}}, "ground_state": {"method": "r²SCAN", "program": "our DFT code", "energy_above_hull_meV_per_atom": 88, "magnetic_order": "none"}, "notes_on_the_results": {"notes": ["Within 1.5 eV of the Fermi level the density of states, per eV and atom and averaged over about 0.1 eV, is highest (2.87) at the upper end of that range. Within 1.5 eV of the Fermi level it is lowest (0.13) at −1.25 eV."]}, "run_times": {"this_property": ["Our DFT code, r²SCAN single point with density of states (12 atoms, 6×6×6 k-mesh, 1,100-point k-mesh for the density of states): 83 s on 16 vCPUs (AMD EPYC)."]}}